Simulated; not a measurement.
{"formula": "RuOsTe4", "space_group": "P2/m", "property": "Mössbauer parameters", "of": {"nucleus": "99Ru"}, "method": {"name": "r²SCAN", "program": "dft", "known_error": "In our tests its isomer shifts missed 11 measured ones by 0.06 mm/s on average, of a range of 1.9."}, "notes": ["The parameters are for atoms at rest. Velocities are for the γ ray of 89.4 keV. The coupling is eQVzz, for the excited level's tabulated quadrupole moment Q of +231 mb (Stone, IAEA, INDC(NDS)-0833, 2021).", "The isomer shift is against Ru metal, from the density at the nucleus by a straight line that is fitted to the measured shifts of 11 sites. Four of those are complex ions, which we calculated in salts of our own choice. We haven't compared this nucleus's calculated couplings with measured ones.", "Spin–orbit coupling is left out, which can move the gradients at and beside Os and Te. In our tests it moved some heavy elements' by next to nothing, and Bi's in Bi₂Se₃ by over half.", "Where the asymmetry is near 1, the signs and Vzz's axis say little."], "caution": "The crystal's structure or ground state is in some doubt; see the notes after the results.", "structure": {"cell": {"a": 5.328, "b": 4.056, "c": 6.439, "beta": 89.97}, "sites": [["Ru", "1a", 0, 0, 0], ["Os", "1h", 0.5, 0.5, 0.5], ["Te", "2m", 0.2213, 0, 0.633], ["Te", "2n", 0.2792, 0.5, 0.1329]], "relaxed_in": "r²SCAN", "starting_structure": "a calculated one from the Open Quantum Materials Database"}, "values": {"sites": {"Ru": {"isomer_shift_mm_per_s": -0.57, "quadrupole_coupling_mm_per_s": -0.29, "Vzz_1e21_V_per_m2": -3.7, "asymmetry": 0.82, "Vzz_axis": "along b"}}}, "ground_state": {"method": "r²SCAN", "program": "dft", "energy_above_hull_meV_per_atom": 0, "magnetic_order": "none"}, "notes_on_the_results": {"notes": ["By Löwdin's projections, Ru's d orbitals hold 7.60 electrons, and dxy + dx²−y² − (dxz + dyz)/2 − dz² is −0.03, with z along the axis of Vzz. These counts move charge from anions to cations, so they compare only between sites with like neighbours, and to about 0.03 electron. A positive imbalance makes Vzz more positive, but uneven p orbitals, which aren't counted, often outweigh it.", "The remaining notes are on the crystal's structure and ground state.", "Without spin–orbit coupling, a narrow gap in r²SCAN of a compound of Sb, Te, Hg or Tl can be too wide as well as too narrow."]}, "run_times": {"this_property": ["r²SCAN single point with electric field gradients (6 atoms, 280 k-points): 8 s on 4 vCPUs (AMD EPYC).", "r²SCAN single point (6 atoms, 280 k-points): 13 s on 4 vCPUs (AMD EPYC).", "Together these used 84 vCPU-seconds."]}}